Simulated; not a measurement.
{"formula": "TlBa3IrO6", "space_group": "R-3c", "property": "band gap", "method": {"name": "HSE06, without phonons or spin–orbit coupling, but for the values that name the coupling", "program": "dft", "known_error": "We have no test on such crystals, and in our tests on nine compounds of Pd, Pt or Ir without moments, none an oxide, fluoride or chloride, HSE06 missed the measured gap by 0.3 eV on average, either way."}, "notes": ["In our tests on eight semiconductors of Ru or Ir, HSE06's gaps were 0.3 eV wider than measured on average, and r²SCAN's were the nearer in six.", "The change that spin–orbit coupling makes to the gap is from HSE06 made self-consistent with it.", "Coordinates of k are in the reciprocal axes of the conventional cell."], "values": {"band_gap_eV": 1.3, "gap_type": "indirect, but nearly direct", "valence_top_at": "zone-boundary point k = (0, 0.5, 1)", "conduction_bottom_at": "Γ", "least_direct_gap_eV": 1.31, "least_direct_gap_at": "Γ", "band_gap_with_spin_orbit_eV": 1.17, "gap_type_with_spin_orbit": "indirect", "least_direct_gap_with_spin_orbit_eV": 1.22}, "structure": {"cell": {"a": 10.06, "c": 12.36}, "sites": [["Tl", "6a", 0, 0, 0.25], ["Ba", "18e", 0.3624, 0, 0.25], ["Ir", "6b", 0, 0, 0], ["O", "36f", 0.0148, 0.1649, 0.3937]], "relaxed_in": "r²SCAN", "starting_structure": "a guess, made by putting other elements into another crystal's structure, and relaxing or resizing it with learned potentials"}, "ground_state": {"method": "r²SCAN", "program": "dft", "energy_above_hull_meV_per_atom": 0, "band_gap_eV": 0.55, "band_gap_with_spin_orbit_eV": 0.46, "magnetic_order": "none"}, "notes_on_the_results": {"notes": ["The coupling changes the ground state's gap by at most a third, and on average narrows its direct gaps by under a third of the least one, so the bands are taken not to be inverted by it."]}, "run_times": {"this_property": ["HSE06 single point with band energies, 2 runs (22 atoms): 29 s (3×3×3 k-mesh, bands at 3 k-points) and 67 s (54 k-points, bands at 2 k-points) on 16 vCPUs (Intel Xeon).", "HSE06+SOC single point with band energies (22 atoms, 3×3×3 k-mesh, bands at 1 k-point): 3.2 min on 32 vCPUs (Intel Xeon).", "Together these used 2.1 vCPU-hours."]}}